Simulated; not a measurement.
{"formula": "C8H15FN6O4S", "space_group": "P-1", "property": "orbital make-up of the electronic states", "method": {"name": "r²SCAN+rVV10, with Löwdin's projections of the states", "program": "our DFT code", "known_error": "In our tests on 61 crystals, our DFT code and VASP agreed within 0.05 eV on a centre and 1 point on a share nine times in ten, but another choice of orbitals often changes a share by 10 to 60% of itself, and typically moves a centre by 0.1 eV, or by 0.3 for an early metal's d and 0.7 for a metal's p."}, "notes": ["Our DFT code projects the states on free atoms' orbitals, made orthogonal by Löwdin's method, and our own script averages over energy, so counts and shares are approximate.", "A shell's centre is the mean energy of the middle 80% of its filled states, over all its element's atoms, and its marks are the means around their 10% and 90% points. Its count includes its share of the bonds, so a formally empty shell has one too.", "Energies are from the valence-band top, and states are counted down to −12 eV. A shell may have gaps between its marks, so its centre is a mean and needn't be a level. Weight in a distant band can pull a mark far out, and the centre too.", "The shares of the highest filled and the lowest empty state are means over any states that are degenerate with them. Those within 0.3 eV can differ, since a flatter band nearby can outweigh that state.", "The rest of the states lies in shells that aren't named, such as most elements' outer s, or in no orbital, as between the atoms.", "The remaining notes are on the crystal's structure and ground state.", "In a crystal of molecules, the gap in r²SCAN+rVV10 was typically 35 to 45% narrower than by G₀W₀ in our tests."], "caution": "Some of these results are doubtful; see the notes after them.", "structure": {"cell": {"a": 8.345, "b": 8.386, "c": 10.493, "alpha": 111.85, "beta": 95.81, "gamma": 104.56}, "sites": [["C", "2i", 0.0543, 0.1395, 0.4148], ["C", "2i", 0.1688, 0.1912, 0.0719], ["C", "2i", 0.1936, 0.6296, 0.1992], ["C", "2i", 0.2478, 0.2741, 0.8874], ["C", "2i", 0.2801, 0.9207, 0.5759], ["C", "2i", 0.3254, 0.1792, 0.102], ["C", "2i", 0.4038, 0.5642, 0.3411], ["C", "2i", 0.4484, 0.2224, 0.0252], ["H", "2i", 0.0159, -0.0061, 0.3513], ["H", "2i", 0.0449, 0.4168, 0.7709], ["H", "2i", 0.0161, 0.2579, 0.9416], ["H", "2i", 0.0849, 0.1723, 0.527], ["H", "2i", 0.0971, 0.5188, 0.3265], ["H", "2i", 0.0702, 0.1667, 0.1287], ["H", "2i", 0.1623, 0.211, 0.3856], ["H", "2i", 0.2471, 0.888, 0.464], ["H", "2i", 0.2926, 0.0614, 0.6397], ["H", "2i", 0.313, 0.7476, 0.0045], ["H", "2i", 0.3502, 0.8116, 0.867], ["H", "2i", 0.3551, 0.3906, 0.6994], ["H", "2i", 0.3961, 0.8904, 0.6001], ["H", "2i", 0.3908, 0.4692, 0.566], ["H", "2i", 0.4418, 0.6662, 0.188], ["O", "2i", 0.1612, 0.8458, 0.7779], ["O", "2i", 0.1726, 0.6953, 0.1121], ["O", "2i", 0.2026, 0.3092, 0.7854], ["O", "2i", 0.3048, 0.5122, 0.4091], ["N", "2i", 0.0682, 0.5632, 0.2523], ["N", "2i", 0.1314, 0.2399, 0.9655], ["N", "2i", 0.3541, 0.6248, 0.2416], ["N", "2i", 0.4051, 0.2683, 0.9201], ["N", "2i", 0.3949, 0.78, 0.9452], ["N", "2i", 0.4346, 0.4321, 0.6415], ["S", "2i", 0.1159, 0.7777, 0.6198], ["F", "2i", 0.371, 0.1333, 0.2072]], "relaxed_in": "r²SCAN+rVV10", "starting_structure": "a measured one from the Crystallography Open Database"}, "values": {"filled_shells": {"C 2p": {"electrons_per_atom": 2.4, "centre_eV": -5.89, "lower_mark_eV": -9.9, "upper_mark_eV": -2.4}, "H 1s": {"electrons_per_atom": 0.6, "centre_eV": -6.7, "lower_mark_eV": -10.1, "upper_mark_eV": -3.9}, "O 2p": {"electrons_per_atom": 4.8, "centre_eV": -3.0, "lower_mark_eV": -6.8, "upper_mark_eV": -0.8}, "N 2p": {"electrons_per_atom": 4.0, "centre_eV": -5.28, "lower_mark_eV": -10.4, "upper_mark_eV": -0.9}, "S 3p": {"electrons_per_atom": 2.7, "centre_eV": -4.49, "lower_mark_eV": -6.5, "upper_mark_eV": -0.3}, "F 2p": {"electrons_per_atom": 5.3, "centre_eV": -6.11, "lower_mark_eV": -9.3, "upper_mark_eV": -3.5}}, "shares_within_0.3_eV_of_the_valence_band_top_percent": {"O 2p": 32, "C 2p": 26, "N 2p": 21, "S 3p": 10, "F 2p": 5, "H 1s": 2, "the rest": 6}, "shares_within_0.3_eV_of_the_conduction_band_bottom_percent": {"C 2p": 61, "N 2p": 32, "F 2p": 1, "H 1s": 1, "the rest": 6}, "shares_of_the_highest_filled_state_percent": {"O 2p": 31, "C 2p": 24, "N 2p": 22, "S 3p": 11, "F 2p": 4, "H 1s": 2, "the rest": 6}, "shares_of_the_lowest_empty_state_percent": {"C 2p": 61, "N 2p": 31, "F 2p": 1, "the rest": 6}}, "ground_state": {"method": "r²SCAN+rVV10", "program": "our DFT code", "energy_above_hull_meV_per_atom": 152, "magnetic_order": "none"}, "notes_on_the_results": {"notes": ["What a shell has below the lowest energy that is counted, as in the 2s bands of N, O and F, is left out, so its count can be short. That limit may run through a band here, so the marks and centres of H 1s and N 2p may depend on it.", "The remaining notes are on the crystal's structure and ground state.", "Its volume ends 7% smaller than in the measured structure from which it began. The calculation leaves out thermal and zero-point expansion."]}, "run_times": {"this_property": ["Our DFT code, r²SCAN+rVV10 single point with density of states (70 atoms, 48 k-points, 336-point k-mesh for the density of states): 5.1 min on 16 vCPUs (Intel Xeon)."]}}